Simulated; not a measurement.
{"formula": "SrPt2Al2", "space_group": "I4/mmm", "property": "Bader charges", "method": {"name": "r²SCAN, with Bader's analysis of the density", "program": "our DFT code", "known_error": "In our tests on over 100 crystals, our DFT code's and VASP's mean charges of an element differed by 0.01 e in the median, and by about 0.3 e at most, in perchlorates, where our DFT code's match a calculation with all the electrons."}, "notes": ["A Bader charge is not an oxidation state: in a salt it's usually smaller, and in an alloy it also counts how the atoms share the space.", "Our own script averages the atoms' charges, and gives any maximum of the density on a bond between two like atoms of a non-metal or metalloid to those atoms.", "Electrons between the atoms, as in an electride, count as an atom's unless the density has a maximum there.", "The values leave out spin–orbit coupling."], "values": {"mean_charges_e": {"Sr": 1.41, "Pt": -2.61, "Al": 1.91}, "mean_basin_volumes_Å3": {"Sr": 17.7, "Pt": 33.5, "Al": 7.2}}, "structure": {"cell": {"a": 4.183, "c": 11.329}, "sites": [["Sr", "2a", 0, 0, 0], ["Pt", "4e", 0, 0, 0.3743], ["Al", "4d", 0, 0.5, 0.25]], "relaxed_in": "r²SCAN", "starting_structure": "a calculated one from the Open Quantum Materials Database"}, "ground_state": {"method": "r²SCAN", "program": "our DFT code", "energy_above_hull_meV_per_atom": 0, "magnetic_order": "none"}, "run_times": {"this_property": ["Our DFT code, r²SCAN single point with Bader charges (5 atoms, 864 k-points): 12 s on 4 vCPUs (AMD EPYC)."]}}